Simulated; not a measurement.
{"formula": "La2Al3Si", "space_group": "Pmm2", "property": "optical response and colour of a metal", "method": {"name": "r²SCAN", "program": "dft", "known_error": "In our tests on 21 metals, its reflectance near 633 nm missed the measured one by 4 percentage points in the median, but by 19 to 28 in copper, TiN and AuAl₂, and in an earlier test by 38 in VN."}, "notes": ["The spectrum is that of independent particles, without local fields or spin–orbit coupling. The free electrons' damping isn't calculated, but taken as 0.1 eV. The transitions between bands are smeared by 0.1 eV, and their lifetimes, which would smooth peaks and dips, are left out.", "A reflectance is a flat surface's at normal incidence, and the colour is that of its mirror reflection in daylight. They and ε are means over polarisations. The film is free-standing and has that mean ε, and the sunlight is AM1.5G. The sphere is far smaller than the wavelength, and a value for a range is a mean over photon energy. The dip is the lowest clear local minimum from 390 to 750 nm, and its place is only rough.", "r²SCAN misplaces the f levels of La, so the transitions from or to them are unreliable.", "The lowest plasmon is taken as the first energy at which ε₁ rises through zero with an ε₂ under 2, or under 5 if that zero is sharp. The strongest peak of energy loss can lie far higher. Over 8 eV ε₁ often grazes zero, so the plasmon can be many eV wide, and another zero could have counted. Its energy hasn't been tested against measurement."], "structure": {"cell": {"a": 4.349, "b": 4.463, "c": 7.535}, "sites": [["La", "1a", 0, 0, 0], ["La", "1c", 0.5, 0, 0.4856], ["Al", "1b", 0, 0.5, 0.3237], ["Al", "1b", 0, 0.5, 0.6619], ["Al", "1d", 0.5, 0.5, 0.8311], ["Si", "1d", 0.5, 0.5, 0.1587]], "relaxed_in": "r²SCAN", "starting_structure": "a calculated one from the Alexandria database"}, "values": {"unscreened_plasma_energy_of_free_electrons_eV": 3.15, "least_unscreened_plasma_energy_over_polarisations_eV": 2.76, "polarisation_of_plasmon_and_onset": "along a", "lowest_plasmon_eV": 13.13, "interband_onset_eV": null, "reflectance_percent": {"450 nm": 45, "550 nm": 46, "633 nm": 52, "650 nm": 54}, "permittivity_at_633_nm": {"ε1": -1.1, "ε2": 17}, "dip_in_reflectance": {"wavelength_nm": 460, "reflectance_percent": 45}, "interband_ε2": {"0.5 eV": 16, "0.75 eV": 10, "1 eV": 18, "1.25 eV": 29, "1.5 eV": 32, "2 eV": 16, "3 eV": 15, "5 eV": 9.2}, "plasmonic_quality_−ε1/ε2_at_633_nm": 0.06, "colour_CIELAB": {"L*": 74, "a*": 4, "b*": 2, "C*": 4}, "sunlight_absorbed_by_an_opaque_piece_percent": 48, "daylight_through_a_10_nm_film_percent": 30, "width_of_hyperbolic_range_eV": 0.0, "absorption_of_a_small_sphere_in_water_um2_per_um3": {"400 to 700 nm": 15, "700 to 1350 nm": 4.1}, "mean_interband_ε2_from_800_to_2500_nm": 21}, "ground_state": {"method": "r²SCAN", "program": "dft", "energy_above_hull_meV_per_atom": 8, "magnetic_order": "none"}, "notes_on_the_results": {"notes": ["The free electrons' plasma energy is 3.15 eV (3.5 along a, 2.8 along b and 3.1 along c). The plasmon is given for light polarised along a, where the crystal conducts best. That polarisation's ε₁ first rises through zero at 0.66 eV, but with an ε₂ of 12 that is too damped to count as a plasmon. The lowest zero that is sharp, or has little loss, is the plasmon at 13.13 eV.", "Up to 8 eV, the mean ε₂ of the transitions between bands has a local peak of 34 at 1.4 eV. For light polarised along a, the ε₂ of the transitions between bands is already over 1 at 0.3 eV, the lowest energy that is looked at, so no onset is given. A clear window, in which it stays under 1 just above the plasmon, is looked for only where the plasmon lies under 5 eV.", "At 633 nm, by axis, ε is 0.44 + 18i along a, −2.2 + 16i along b and −1.4 + 16i along c. Depending on the polarisation, it reflects 51% along a, 53% along b and 52% along c, a contrast of 2 points.", "The absorption of a small sphere of it in water has no strong, clear peak between 0.5 and 5 eV, but rises to 57 μm² per μm³ by 5 eV. The sphere's plasmon needs ε₁ near −3.5 and a small ε₂.", "From 2.89 eV to 4.31 eV, ε₁ is negative for one polarisation and positive for another, and that is the widest of several such stretches. But to count as hyperbolic it has to be larger in size than ε₂ in both, and no such range is 0.05 eV wide. Within that stretch it comes nearest at 3.41 eV, where ε is −4.1 + 15i along a, 3.0 + 11i along b and −3.3 + 15i along c."]}, "run_times": {"this_property": ["r²SCAN single point with independent-particle optics (6 atoms, 392 k-points, 196-point k-mesh for the optics, 84 bands, k·p interpolation between the k-points): 55 s on 4 vCPUs (AMD EPYC)."]}}